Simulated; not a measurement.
{"formula": "ZrSnSe3S", "space_group": "Pmn2_1", "property": "relaxed structure and formation energy", "method": {"name": "r²SCAN+rVV10", "program": "dft", "known_error": "On layered crystals in our tests, it missed measured formation enthalpies by 0.08 eV per atom and volumes by 1.9% on average. Its competing phases and elements may have used any of our builds. Put on one zero, their energies agreed within 0.13 meV per atom in nine of ten, but about one magnetic run in fifty ended in another state."}, "notes": ["A learned potential took the relaxation's first steps, and DFT finished it. No distortion of lower symmetry was looked for, except any that an order of spins or orbitals brings, so the crystal may be unstable against one.", "The values with spin–orbit coupling rest on a further run, with no atom moved. All the others leave it out.", "The hull is built from a list of measured and predicted phases of these elements, in the same method. Most of those were relaxed by a learned potential and then loosely by DFT, which in a few left the potential's cell as it was.", "In our tests the cohesive energies of 22 transition metals missed by 0.4 eV per atom on average, and a compound carries its elements' errors in proportion.", "A label such as Se1 counts that element's sites, in the structure's order.", "Our list of phases has no other structure of this formula, so none was compared."], "caution": "Some of these results are doubtful; see the notes after them.", "values": {"formation_energy_eV_per_atom": -0.967, "energy_above_hull_meV_per_atom": 96, "cohesive_energy_eV_per_atom": 4.41, "band_gap_eV": 0.0, "states_at_fermi_level_per_eV_per_atom": 0.11, "unenhanced_sommerfeld_coefficient_mJ_per_K2_per_mol_of_atoms": 0.25, "density_g_per_cm3": 5.14, "volume_Å3_per_atom": 25.77, "magnetic_order": "none", "formation_energy_with_spin_orbit_eV_per_atom": -0.965, "band_gap_with_spin_orbit_eV": 0.0, "states_at_fermi_level_with_spin_orbit_per_eV_per_atom": 0.13, "dimensions_of_bonding": 2, "is_polar": true, "nearest_neighbours_Å": {"Zr–S": 2.54, "Sn–S": 2.62, "Sn–Se": 2.67, "Zr–Se": 2.67}, "neighbours": {"Zr": "1 S at 2.54 Å and 5 Se (2 at 2.67, 2 at 2.71 and 1 at 2.81 Å) [ZrSSe₅ octahedron, angles 83 to 97°]", "Sn": "2 S at 2.62 Å and 4 Se (2 at 2.67, 1 at 2.70 and 1 at 2.78 Å) [SnS₂Se₄ octahedron, angles 87 to 95°]", "Se1": "1 Sn at 2.70 Å and 2 Zr at 2.71 Å", "Se2": "2 Sn at 2.67 Å and 1 Zr at 2.81 Å", "Se3": "2 Zr at 2.67 Å and 1 Sn at 2.78 Å", "S": "1 Zr at 2.54 Å and 2 Sn at 2.62 Å"}, "shortest_distances_of_other_pairs_Å": {"Zr–Sn": 3.74, "Zr–Zr": 3.77, "Sn–Sn": 3.77}, "lowest_mixture_of_other_formulas": [{"formula": "SnSe2", "space_group": "P-3m1", "share_of_atoms": 0.5, "formation_energy_eV_per_atom": -0.443, "structure_is_from": "the Materials Project"}, {"formula": "ZrS2", "space_group": "P-3m1", "share_of_atoms": 0.25, "formation_energy_eV_per_atom": -1.796, "structure_is_from": "the Materials Project"}, {"formula": "ZrSe2", "space_group": "P-3m1", "share_of_atoms": 0.25, "formation_energy_eV_per_atom": -1.57, "structure_is_from": "the Materials Project"}], "energy_above_that_mixture_meV_per_atom": 96}, "structure": {"cell": {"a": 3.768, "b": 6.599, "c": 12.438}, "sites": [["Zr", "2a", 0, 0.0657, 0], ["Sn", "2a", 0, 0.4222, 0.4781], ["Se", "2a", 0, 0.0762, 0.3625], ["Se", "2a", 0, 0.3994, 0.8596], ["Se", "2a", 0, 0.7517, 0.617], ["S", "2a", 0, 0.7301, 0.1001]], "relaxed_in": "r²SCAN+rVV10", "before_relaxation": {"source": "a calculated one from the Open Quantum Materials Database", "space_group": "Pmn2_1", "cell": {"a": 3.766, "b": 6.701, "c": 13.47}, "sites": [["Zr", "2a", 0, 0.0212, 0], ["Sn", "2a", 0, 0.4658, 0.4802], ["Se", "2a", 0, 0.1205, 0.37], ["Se", "2a", 0, 0.3503, 0.8686], ["Se", "2a", 0, 0.7982, 0.6102], ["S", "2a", 0, 0.6895, 0.0933]]}}, "notes_on_the_results": {"notes": ["The states at the Fermi level are averaged over about 0.1 eV. Its bands overlap so little that this average may be what gives it most of them, so they and the Sommerfeld coefficient are only rough.", "Through its 5 Se and 1 S, Zr shares edges with 2 Zr and 4 Sn. Through its 4 Se and 2 S, Sn shares edges with 4 Zr and 2 Sn.", "The strongest bonds, judged by their lengths, form layers, and the shortest contact between those is Se–Se at 3.76 Å.", "The formation energy is relative to ω-Zr (lower in r²SCAN+rVV10 than its usual form), grey Sn, trigonal Se and orthorhombic S₈.", "No lower state came from starting with parallel spins.", "It has no gap, as the valence and conduction bands overlap, by at least 0.11 eV.", "With spin–orbit coupling it has no gap, as the valence and conduction bands overlap by at least 0.18 eV. Without it there is none, as they overlap by at least 0.11 eV. The two overlaps come from different k-points, so a change in them needn't all be the coupling's.", "Its bands, in r²SCAN+rVV10, touch or overlap only slightly, and that functional can close a real gap."]}, "run_times": {"relaxation_and_ground_state": ["The learned potential PET-MAD, first guess at the structure, which DFT may not use (12 atoms): 15 s on 4 vCPUs (AMD EPYC).", "r²SCAN+rVV10 single point, 2 runs (12 atoms): 31 s (112 k-points, light settings) and 42 s (30 k-points, spin-polarised) on 4 vCPUs (Intel Xeon).", "r²SCAN+rVV10 single point, 2 runs (12 atoms, 112 k-points, spin-polarised, light settings): 9 to 12 s each on 16 vCPUs (AMD EPYC).", "r²SCAN+rVV10 relaxation, 2 runs (12 atoms): 13 s (300 k-points, 2 steps) and 63 s (112 k-points, 10 steps) on 16 vCPUs.", "r²SCAN+rVV10 single point with band energies, 3 runs (12 atoms, 162 k-points): from 11 s (bands at 16 k-points) to 28 s (bands at 450 k-points) on 16 vCPUs (AMD EPYC), summing to 55 s.", "r²SCAN+rVV10 single point with density of states (12 atoms, 64 k-points, 512-point k-mesh for the density of states): 23 s on 16 vCPUs (Intel Xeon).", "r²SCAN+rVV10+SOC single point with density of states (12 atoms, 64 k-points, 512-point k-mesh for the density of states): 34 s on 16 vCPUs (AMD EPYC).", "r²SCAN+rVV10+SOC single point with band energies (12 atoms, 64 k-points, bands at 11 k-points): 22 s on 16 vCPUs (AMD EPYC).", "Together these used 67 vCPU-minutes."]}}